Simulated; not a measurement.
{"formula": "Ti5Zn2Sn", "space_group": "I4/mmm", "property": "magnetic ordering temperature, exchange couplings and magnons", "method": {"name": "r²SCAN linear response, with a classical Monte Carlo", "program": "The DFT code and UppASD 6.0.2"}, "notes": ["The spins are turned slightly, with all the electrons free to relax, and the energy is mapped on E = −Σ J e·e over pairs of unit vectors, so a positive J favours parallel spins.", "The model leaves out anisotropy, which can hold a collinear order against a small gain.", "The Curie–Weiss temperature is much rougher than an ordering temperature, and can have the wrong sign where couplings compete.", "A coupling's neighbours are the number of such pairs that an atom of its first site has, on average.", "An element's sites are numbered as they come in the structure.", "The values leave out spin–orbit coupling.", "The remaining notes are on the crystal's structure and ground state.", "r²SCAN can give a metal moments that are too large, or that the real one lacks, and can choose the wrong order."], "caution": "Some of these results are doubtful; see the notes after them.", "values": {"curie_temperature_K": null, "mean_field_temperature_K": null, "curie_weiss_temperature_K": 35, "model_keeps_the_order": false, "magnon_bandwidth_meV": null, "mean_spins_with_what_they_induce_μB": {"Ti1": 0.79, "Ti2": 0.85}, "chief_couplings": [{"pair": "Ti2–Ti2", "distance_Å": 2.86, "neighbours": 4, "spins": "parallel", "J_meV": 7.1}, {"pair": "Ti2–Ti2", "distance_Å": 3.81, "neighbours": 1, "spins": "parallel", "J_meV": 4.6}, {"pair": "Ti2–Ti2", "distance_Å": 4.04, "neighbours": 2, "spins": "parallel", "J_meV": -5.1}, {"pair": "Ti2–Ti2", "distance_Å": 4.04, "neighbours": 2, "spins": "parallel", "J_meV": 1.6}, {"pair": "Ti2–Ti2", "distance_Å": 4.41, "neighbours": 1, "spins": "parallel", "J_meV": -5.0}, {"pair": "Ti2–Ti2", "distance_Å": 5.98, "neighbours": 2, "spins": "parallel", "J_meV": 6.8}, {"pair": "Ti2–Ti2", "distance_Å": 5.98, "neighbours": 2, "spins": "parallel", "J_meV": -1.0}, {"pair": "Ti1–Ti2", "distance_Å": 2.99, "neighbours": 8, "spins": "opposed", "J_meV": -8.9}, {"pair": "Ti1–Ti1", "distance_Å": 4.04, "neighbours": 4, "spins": "parallel", "J_meV": -1.7}, {"pair": "Ti1–Ti1", "distance_Å": 5.72, "neighbours": 4, "spins": "parallel", "J_meV": -3.7}]}, "structure": {"cell": {"a": 4.043, "c": 16.431}, "sites": [["Ti", "2a", 0, 0, 0], ["Ti", "8g", 0, 0.5, 0.1342], ["Zn", "4e", 0, 0, 0.2498], ["Sn", "2b", 0, 0, 0.5]], "relaxed_in": "r²SCAN", "starting_structure": "a calculated one from the Alexandria database"}, "ground_state": {"method": "r²SCAN", "program": "dft", "energy_above_hull_meV_per_atom": 25, "magnetic_order": "ferrimagnetic", "kind_of_order_is_decided_in_this_method": false}, "notes_on_the_results": {"notes": ["In this calculation it is a metal.", "All of one atom's couplings add up to: Ti1 +27.2, Ti2 +50.9 meV. In such a sum each counts as positive where it favours this order. The model fades them out between 12 and 24 Å, and each sum is of the faded ones, though the chief couplings are given whole. Couplings that aren't listed change these sums markedly. In the model, parallel spins lie 20 meV per spin above this order, with the structure held.", "Cooled in UppASD, the model ends in a spiral or canted state, 0.53 meV per spin below this order. That gain is 2.2% of the cooled state's energy. In that state the Ti2–Ti2 pairs at 2.86 Å that are parallel in this order have a mean cosine of +0.76, and the Ti1–Ti2 pairs at 2.99 Å that are opposed in this order have a mean cosine of −0.81.", "In a classical Monte Carlo (UppASD) the cooled state orders at 101 K, against 183 K in mean field. Since that state isn't the collinear order that was calculated, neither of its temperatures is given as a value. Couplings from small turns may not hold so far from the calculated order, so they suggest only that turning some spins would lower it. Moments this small change their size as they turn, which the model leaves out, so the temperatures may be wrong by a factor of two or more. In a ferrimagnet the Curie–Weiss temperature describes only the susceptibility far above the transition, and says little about the transition itself.", "The response is on a k-mesh of 675 points, with a smearing of 0.1 eV.", "A metal's distant couplings converge slowly. In our test on 142 metals of up to 16 atoms, by the force theorem, a k-mesh 1.5 times as fine, with the couplings faded out by 36 Å, changed the mean-field temperature by a median 1%. It changed those stiffnesses and magnon speeds that we would give as values by a median 3%, and one in ten by over 14%, and it reversed the order's stability against small turns in 9 of the metals.", "The remaining notes are on the crystal's structure and ground state.", "The magnetic order is undecided, since the lowest states are too close to rank with confidence."]}, "run_times": {"this_property": ["r²SCAN single point (8 atoms, 100 k-points, spin-polarised, light settings): 7 s on 4 vCPUs (AMD EPYC).", "r²SCAN single point with exchange couplings (8 atoms, 675 k-points, spin-polarised): 21 min on 8 vCPUs (Intel Xeon).", "UppASD, classical Heisenberg Monte Carlo temperature scan with the model's ground state (5 spins and 5,447 couplings per cell, supercells of some thousands of spins): 15 min on 4 vCPUs (AMD EPYC).", "Together these used 3.8 vCPU-hours."]}}